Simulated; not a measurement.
{"formula": "ZrPd", "space_group": "Cmcm", "property": "relaxed structure and ground state", "method": {"name": "HSEsol", "program": "dft", "in_general": "The crystal is relaxed with density functional theory in a plane-wave PAW code, using HSEsol, a hybrid of PBEsol with a quarter of exact exchange at short range, with spin. DFT starts from a learned potential's guess (PET-MAD or PET-OMat) where that lies near the starting structure, and from the starting structure too where the guess goes far. A few collinear magnetic orders are tried wherever a moment survives, and the relaxation keeps the starting symmetry unless such an order lowers it. All this is at 0 K, for perfectly ordered crystals, without zero-point energy, spin–orbit coupling, a Hubbard U or long-range dispersion forces. Here r²SCAN relaxes each crystal first and searches its magnetic orders. HSEsol then relaxes it again on a coarser k-mesh, and its energy is corrected to the usual mesh by the change that r²SCAN shows between the two. In HSE06, where we tested it, that leaves an error of about 2 meV per atom in an insulator, and up to 20 in a metal. Where both functionals give a crystal no moments and a gap of over 0.15 eV, and r²SCAN shows that the coarser mesh displaces its structure, that is corrected in the same way.", "caveats": ["HSEsol keeps HSE06's screening length, which HSE06's authors chose partly by its agreement with 13 solids' measured band gaps."]}, "notes": ["HSEsol began from r²SCAN's result, and ran on a coarser k-mesh. Its energy is corrected to the usual mesh by the change that r²SCAN shows between the two, which in a metal leaves it uncertain by 5 to 20 meV per atom."], "structure": {"cell": {"a": 3.296, "b": 10.365, "c": 4.315}, "sites": [["Zr", "4c", 0, 0.1403, 0.25], ["Pd", "4c", 0, 0.4118, 0.25]], "relaxed_in": "HSEsol", "starting_structure": "a calculated one from the Materials Project", "before_relaxation": {"space_group": "Cmcm", "cell": {"a": 3.377, "b": 10.417, "c": 4.333}, "sites": [["Zr", "4c", 0, 0.1408, 0.25], ["Pd", "4c", 0, 0.4108, 0.25]]}}, "values": {"volume_Å3_per_atom": 18.43, "density_g_per_cm3": 8.91, "formation_energy_eV_per_atom": -0.769, "band_gap_eV": 0.0, "magnetic_order": "none"}, "notes_on_the_results": {"notes": ["Relaxed ZrPd: space group Cmcm, 4 atoms in the primitive cell, 18.43 Å³ per atom, 8.91 g/cm³", "Neighbours: Zr has 7 Pd (4 at 2.77, 1 at 2.81 and 2 at 2.89 Å) and 8 Zr (2 at 3.30, 4 at 3.54 and 2 at 3.62 Å). Pd has 7 Zr (4 at 2.77, 1 at 2.81 and 2 at 2.89 Å) and 4 Pd (2 at 2.83 and 2 at 3.30 Å).", "Formation energy: −0.769 eV per atom, from ω-Zr (space group P6/mmm; HSEsol puts this form 12 meV per atom lower than hcp Zr) and fcc Pd (space group Fm-3m, ferromagnetic in the lowest state that our search found in HSEsol, unlike the real metal).", "Magnetism: no moments. No lower state with moments came from a search in r²SCAN, or from a start with high spins in HSEsol.", "r²SCAN had relaxed the crystal to 19.02 Å³ per atom.", "Band gap (HSEsol): none, so it is a metal."]}, "run_times": {"this_calculation": ["r²SCAN single point, 9 runs (4 atoms): from 5 s (432 k-points, light settings) to 33 s (3,000 k-points) on 4 vCPUs, summing to 98 s.", "r²SCAN single point, 2 runs (8 atoms, spin-polarised, light settings): 9 s (240 k-points) and 14 s (216 k-points) on 16 vCPUs (Intel Xeon).", "r²SCAN single point, 2 runs (8 atoms, spin-polarised, light settings): 3 s (216 k-points) and 3 s (240 k-points) on one H100 GPU.", "r²SCAN relaxation (4 atoms, 480 k-points, 6 steps): 3 s on one H100 GPU.", "r²SCAN relaxation (4 atoms, 3,000 k-points, 4 steps): 13 s on 16 vCPUs (Intel Xeon).", "HSEsol single point, 3 runs (4 atoms, 324 k-points): from 78 s to 97 s (spin-polarised) on 16 vCPUs, summing to 4.3 min.", "HSEsol relaxation (4 atoms, 324 k-points, 6 steps): 5.0 min on 16 vCPUs (AMD EPYC).", "Together these used 2.7 vCPU-hours and 9 s of an H100."]}}